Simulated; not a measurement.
{"formula": "C9H12N2O7S", "space_group": "P-1", "property": "electric field gradients and quadrupole couplings", "method": {"name": "r²SCAN+rVV10", "program": "dft", "known_error": "In our tests on 74 crystals, 83 quadrupole couplings of various elements lay typically 10% from the measured ones, and within 25% four times in five, though small ones can be far off."}, "notes": ["The gradients are for atoms at rest. Vzz is the tensor's principal value of largest size. A coupling is the size of eQVzz/h, for the isotope's tabulated quadrupole moment Q (Stone, IAEA, INDC(NDS)-0833, 2021). A site's number counts its element's sites in the structure's order.", "Our tests had no ²H, and no ¹⁴N in a molecule. Where water or a CH₃, NH₃ or NH₄ group turns, a measured coupling is an average, and can be far smaller.", "The remaining notes are on the crystal's structure and ground state.", "In a crystal of molecules, the gap in r²SCAN+rVV10 was typically 35 to 45% narrower than by G₀W₀ in our tests."], "caution": "Some of these results are doubtful; see the notes after them.", "values": {"sites": {"C1": {"Vzz_1e21_V_per_m2": 2.18, "asymmetry": 0.28}, "C2": {"Vzz_1e21_V_per_m2": 3.41, "asymmetry": 0.17}, "C3": {"Vzz_1e21_V_per_m2": -3.67, "asymmetry": 0.35}, "C4": {"Vzz_1e21_V_per_m2": -1.7, "asymmetry": 0.07}, "C5": {"Vzz_1e21_V_per_m2": -1.05, "asymmetry": 0.83}, "C6": {"Vzz_1e21_V_per_m2": 3.55, "asymmetry": 0.22}, "C7": {"Vzz_1e21_V_per_m2": 3.48, "asymmetry": 0.87}, "C8": {"Vzz_1e21_V_per_m2": 3.62, "asymmetry": 0.27}, "C9": {"Vzz_1e21_V_per_m2": 3.77, "asymmetry": 0.27}, "H1": {"Vzz_1e21_V_per_m2": 2.73, "asymmetry": 0.05, "isotope": "2H", "quadrupole_coupling_size_MHz": 0.189, "highest_NQR_line_MHz": 0.144}, "H2": {"Vzz_1e21_V_per_m2": 2.84, "asymmetry": 0.07, "isotope": "2H", "quadrupole_coupling_size_MHz": 0.197, "highest_NQR_line_MHz": 0.151}, "H3": {"Vzz_1e21_V_per_m2": 2.85, "asymmetry": 0.18, "isotope": "2H", "quadrupole_coupling_size_MHz": 0.197, "highest_NQR_line_MHz": 0.156}, "H4": {"Vzz_1e21_V_per_m2": 2.72, "asymmetry": 0.05, "isotope": "2H", "quadrupole_coupling_size_MHz": 0.188, "highest_NQR_line_MHz": 0.143}, "H5": {"Vzz_1e21_V_per_m2": 3.03, "asymmetry": 0.04, "isotope": "2H", "quadrupole_coupling_size_MHz": 0.21, "highest_NQR_line_MHz": 0.159}, "H6": {"Vzz_1e21_V_per_m2": 2.65, "asymmetry": 0.05, "isotope": "2H", "quadrupole_coupling_size_MHz": 0.183, "highest_NQR_line_MHz": 0.14}, "H7": {"Vzz_1e21_V_per_m2": 2.55, "asymmetry": 0.09, "isotope": "2H", "quadrupole_coupling_size_MHz": 0.176, "highest_NQR_line_MHz": 0.136}, "H8": {"Vzz_1e21_V_per_m2": 2.84, "asymmetry": 0.05, "isotope": "2H", "quadrupole_coupling_size_MHz": 0.196, "highest_NQR_line_MHz": 0.149}, "H9": {"Vzz_1e21_V_per_m2": 2.94, "asymmetry": 0.18, "isotope": "2H", "quadrupole_coupling_size_MHz": 0.203, "highest_NQR_line_MHz": 0.161}, "H10": {"Vzz_1e21_V_per_m2": 3.43, "asymmetry": 0.17, "isotope": "2H", "quadrupole_coupling_size_MHz": 0.237, "highest_NQR_line_MHz": 0.188}, "H11": {"Vzz_1e21_V_per_m2": 2.74, "asymmetry": 0.08, "isotope": "2H", "quadrupole_coupling_size_MHz": 0.189, "highest_NQR_line_MHz": 0.146}, "H12": {"Vzz_1e21_V_per_m2": 3.09, "asymmetry": 0.12, "isotope": "2H", "quadrupole_coupling_size_MHz": 0.213, "highest_NQR_line_MHz": 0.167}, "O1": {"Vzz_1e21_V_per_m2": 13.7, "asymmetry": 0.59, "isotope": "17O", "quadrupole_coupling_size_MHz": 8.48, "highest_NQR_line_MHz": 2.4}, "O2": {"Vzz_1e21_V_per_m2": 12.4, "asymmetry": 0.09, "isotope": "17O", "quadrupole_coupling_size_MHz": 7.66, "highest_NQR_line_MHz": 2.3}, "O3": {"Vzz_1e21_V_per_m2": 11.9, "asymmetry": 0.16, "isotope": "17O", "quadrupole_coupling_size_MHz": 7.37, "highest_NQR_line_MHz": 2.2}, "O4": {"Vzz_1e21_V_per_m2": -13.1, "asymmetry": 0.34, "isotope": "17O", "quadrupole_coupling_size_MHz": 8.11, "highest_NQR_line_MHz": 2.38}, "O5": {"Vzz_1e21_V_per_m2": 12.7, "asymmetry": 0.12, "isotope": "17O", "quadrupole_coupling_size_MHz": 7.89, "highest_NQR_line_MHz": 2.36}, "O6": {"Vzz_1e21_V_per_m2": -13.7, "asymmetry": 0.46, "isotope": "17O", "quadrupole_coupling_size_MHz": 8.45, "highest_NQR_line_MHz": 2.44}, "O7": {"Vzz_1e21_V_per_m2": 13.5, "asymmetry": 0.35, "isotope": "17O", "quadrupole_coupling_size_MHz": 8.34, "highest_NQR_line_MHz": 2.45}, "N1": {"Vzz_1e21_V_per_m2": 2.56, "asymmetry": 0.23, "Vzz_axis": "towards a neighbouring C", "isotope": "14N", "quadrupole_coupling_size_MHz": 1.26, "highest_NQR_line_MHz": 1.02}, "N2": {"Vzz_1e21_V_per_m2": -6.46, "asymmetry": 0.34, "Vzz_axis": "at 90° to the line to its nearest atom, an H", "isotope": "14N", "quadrupole_coupling_size_MHz": 3.19, "highest_NQR_line_MHz": 2.67}, "S": {"Vzz_1e21_V_per_m2": 1.75, "asymmetry": 0.74, "isotope": "33S", "quadrupole_coupling_size_MHz": 2.94, "highest_NQR_line_MHz": 1.6}}}, "structure": {"cell": {"a": 7.983, "b": 8.431, "c": 9.442, "alpha": 66.08, "beta": 83.91, "gamma": 78.08}, "sites": [["C", "2i", -0.0075, 0.2436, 0.0911], ["C", "2i", 0.0439, 0.8898, 0.7714], ["C", "2i", 0.0924, 0.7214, 0.0437], ["C", "2i", 0.1632, 0.9928, 0.7671], ["C", "2i", 0.2066, 0.8299, 0.0409], ["C", "2i", 0.2397, 0.9661, 0.9014], ["C", "2i", 0.2942, 0.7934, 0.1826], ["C", "2i", 0.3533, 0.6456, 0.6228], ["C", "2i", 0.4206, 0.5861, 0.7833], ["H", "2i", 0.0213, 0.0859, 0.3328], ["H", "2i", 0.0838, 0.325, 0.0854], ["H", "2i", 0.135, 0.579, 0.2545], ["H", "2i", 0.1277, 0.6153, 0.5479], ["H", "2i", 0.1557, 0.5146, 0.7383], ["H", "2i", 0.2692, 0.4282, 0.6233], ["H", "2i", 0.3036, 0.7871, 0.5744], ["H", "2i", 0.3285, 0.0474, 0.9006], ["H", "2i", 0.4145, 0.3695, 0.095], ["H", "2i", 0.416, 0.2361, 0.2963], ["H", "2i", 0.4561, 0.62, 0.5456], ["H", "2i", 0.456, 0.8695, 0.2644], ["O", "2i", 0.0617, 0.5848, 0.173], ["O", "2i", 0.0709, 0.2992, 0.5433], ["O", "2i", 0.264, 0.072, 0.4783], ["O", "2i", 0.2847, 0.6611, 0.3025], ["O", "2i", 0.3641, 0.217, 0.6225], ["O", "2i", 0.3632, 0.466, 0.8922], ["O", "2i", 0.3849, 0.9124, 0.1719], ["N", "2i", 0.2178, 0.5468, 0.6323], ["N", "2i", 0.4609, 0.3315, 0.2032], ["S", "2i", 0.2181, 0.1553, 0.5889]], "relaxed_in": "r²SCAN+rVV10", "starting_structure": "a measured one from the Crystallography Open Database"}, "ground_state": {"method": "r²SCAN+rVV10", "program": "dft", "energy_above_hull_meV_per_atom": 153, "magnetic_order": "none"}, "notes_on_the_results": {"notes": ["By Löwdin's projections, N1's p orbital along the axis of Vzz holds 1.26 electrons, and the two across it 1.42 each on average; N2's p orbital along the axis of Vzz holds 1.63 electrons, and the two across it 1.30 each on average. These counts move charge from anions to cations, so they compare only between sites with like neighbours, and to about 0.03 electron. In our tests such counts followed large changes of a gradient, but not always those of about 10%.", "Where the asymmetry is near 1, Vzz's sign and axis say little.", "The remaining notes are on the crystal's structure and ground state.", "Its volume ends 6% smaller than in the measured structure from which it began. The calculation leaves out thermal and zero-point expansion."]}, "run_times": {"this_property": ["r²SCAN+rVV10 single point with electric field gradients (62 atoms, 80 k-points): 20 s on 16 vCPUs (AMD EPYC).", "r²SCAN+rVV10 single point (62 atoms, 80 k-points): 49 s on 16 vCPUs (Intel Xeon).", "Together these used 18 vCPU-minutes."]}}